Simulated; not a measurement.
{"formula": "LuVO4", "space_group": "I4_1/amd", "property": "the optical frequencies, with the atoms that move in each", "method": {"name": "lattice dynamics at Γ, starting from the crystal as relaxed in HSE06+D3", "program": "our DFT code", "run_in": "HSE06+D3", "as_run": ["Our DFT code calculated the vibrations at Γ by perturbation theory in HSE06+D3, for the relaxed crystal. The force constants come from a coarser k-mesh than usual, and are corrected by the change that r²SCAN shows between the two."], "in_general": "The harmonic frequencies at the zone centre of the primitive cell are calculated in the ground state's own method and magnetic order, for a metal or an insulator. They leave out the longitudinal shift, anharmonicity and the rest of the zone, so they can't show that a crystal is stable. Against 15 or more crystals' measurements, r²SCAN's and HSE06's highest frequency was typically 2 or 3% off, more if soft. Our DFT code gives the force constants, or VASP the forces on displaced atoms, from which our own scripts take them. The scripts impose the crystal's symmetry and the acoustic sum rule, and find the modes."}, "notes": ["Our DFT code calculated the vibrations at Γ by perturbation theory in HSE06+D3, for the relaxed crystal. The force constants come from a coarser k-mesh than usual, and are corrected by the change that r²SCAN shows between the two."], "values": {"lowest_optical_vibration_at_Γ_in_cm⁻¹": 92, "highest_vibration_at_Γ_without_the_longitudinal_shift_in_cm⁻¹": 963}, "structure": {"origin_choice": 2, "cell": {"a": 6.98, "c": 6.179}, "sites": [["Lu", "4a", 0, 0.75, 0.125], ["V", "4b", 0, 0.25, 0.375], ["O", "16h", 0, 0.0638, 0.2005]], "relaxed_in": "HSE06+D3", "starting_structure": "a measured one from the Crystallography Open Database"}, "notes_on_the_results": {"notes": ["Optical vibrations at Γ in cm⁻¹, each with the element that has the largest share of its kinetic energy: 92 (100% O), 110 (×2, 85% Lu), 118 (97% Lu), 160 (×2, 85% O), 185 (×2, 37% O), 189 (100% O), 195 (50% O), 250 (×2, 93% O), 257 (×2, 51% O), 271 (100% O), 273 (51% O), 322 (×2, 80% O), 368 (100% O), 391 (100% O), 408 (×2, 87% O), 461 (65% O), 470 (100% O), 507 (79% O), 821 (×2, 68% O), 849 (63% O), 861 (69% O), 882 (×2, 71% O), 943 (100% O), 963 (100% O). In a polar crystal these are the transverse frequencies.", "Each element's frequency in cm⁻¹, if one of its atoms moved in every primitive cell, all in step, with the other atoms held, as a root mean square over sites and directions: Lu 136, V 532 and O 522. The root mean square of all the frequencies at Γ, with the three acoustic ones as zero, is 481 cm⁻¹."]}, "run_times": {"this_calculation": ["Our DFT code, HSE06+D3 DFPT Γ-point phonons with their ground state (12 atoms, 32 k-points): 3.8 min on 16 vCPUs (Intel Xeon).", "Our DFT code, r²SCAN DFPT Γ-point phonons with their ground state (12 atoms, 32 k-points): 45 s on 4 vCPUs (AMD EPYC).", "Our DFT code, r²SCAN DFPT Γ-point phonons with their ground state (12 atoms, 4×4×4 k-mesh): 16 s on 16 vCPUs (AMD EPYC).", "Together these used 69 vCPU-minutes."]}}